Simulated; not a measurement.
{"formula": "LiCaPaF8", "space_group": "I-4", "property": "band gap", "method": {"name": "HSE06, without phonons or spin–orbit coupling, but for the values that name the coupling", "program": "dft", "known_error": "In our three tests on gaps that end in an empty f level, HSE06 without spin–orbit coupling lay 0 to 1.1 eV above the measured optical gap."}, "notes": ["HSE06's band edges were sought on its k-mesh, at points where the ground state's bands lie at or near their edges, and where its own levels pointed to a narrower gap. So a place that symmetry doesn't fix is usually taken from those bands, and is only rough.", "The change that spin–orbit coupling makes to the gap is from HSE06 made self-consistent with it.", "Coordinates of k are in the reciprocal axes of the conventional cell.", "The remaining notes are on the crystal's structure and ground state.", "Few compounds of Pa have been made, so a missing competing phase is likelier than usual."], "values": {"band_gap_eV": 6.5, "gap_type": "direct", "valence_top_at": "near k = (0.11, 0.17, 0)", "conduction_bottom_at": "near k = (0.11, 0.17, 0)", "least_direct_gap_eV": 6.5, "band_gap_with_spin_orbit_eV": 6.13, "gap_type_with_spin_orbit": "indirect, but nearly direct", "least_direct_gap_with_spin_orbit_eV": 6.14}, "structure": {"cell": {"a": 5.262, "c": 10.873}, "sites": [["Li", "2a", 0, 0, 0], ["Ca", "2c", 0, 0.5, 0.25], ["Pa", "2b", 0, 0, 0.5], ["F", "8g", 0.1679, 0.2047, 0.654], ["F", "8g", 0.1733, 0.724, 0.0763]], "relaxed_in": "r²SCAN", "starting_structure": "a calculated one, made by putting other elements into a structure from the Materials Project or the Crystallography Open Database and relaxing it with the learned potential PET-OMat"}, "ground_state": {"method": "r²SCAN", "program": "dft", "energy_above_hull_meV_per_atom": 0, "band_gap_eV": 4.82, "band_gap_with_spin_orbit_eV": 4.43, "magnetic_order": "none"}, "notes_on_the_results": {"notes": ["The conduction bands are as low at Γ, to within 0.01 eV."]}, "run_times": {"this_property": ["HSE06 single point with band energies, 2 runs (11 atoms, 32 k-points, bands at 4 k-points): 36 to 55 s each on 16 vCPUs (Intel Xeon).", "HSE06+SOC single point with band energies (11 atoms, 32 k-points, bands at 4 k-points): 80 s on 16 vCPUs (AMD EPYC).", "Together these used 46 vCPU-minutes."]}}